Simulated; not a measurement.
{"formula": "NiPdO3", "space_group": "R-3", "property": "surface energy and band edges", "of": {"face": "(1 0 -1 7)", "termination": "O, with half a plane of Ni at 0.42 Å, O at 0.53 Å and Pd at 1.14 Å beneath it as cut"}, "method": {"name": "r²SCAN+U (U = 2.4 eV on Ni) on a slab, with HSE06 for the band edges that are marked so", "program": "dft"}, "notes": ["The cut isn't flat, but goes round some atoms.", "The cut breaks 20.9 Ni–O (1.99 to 2.14 Å) and 3.5 Pd–O (2.00 Å) bonds per nm², for the two new faces together.", "With a U, the d or f electrons at a face may have several states, and no other was sought.", "The slab is bare and stoichiometric. A learned potential (PET-OMat) chose its cut and starting positions, from which r²SCAN+U relaxed it, with its middle held.", "The remaining notes are on the crystal's structure and ground state.", "In our tests on oxides of divalent Mn or Ni, the gap in r²SCAN with a U was mostly too narrow, by up to 1.8 eV.", "r²SCAN+U can choose the wrong magnetic order, or give one to a crystal that really has none."], "caution": "Some of these results are doubtful; see the notes after them.", "values": {"surface_energy_J_per_m2": null, "ionisation_energy_eV": null, "electron_affinity_eV": null}, "structure": {"cell": {"a": 5.096, "c": 13.755}, "sites": [["Ni", "6c", 0, 0, 0.1434], ["Pd", "6c", 0, 0, 0.3429], ["O", "18f", 0.0071, 0.3076, 0.2507]], "relaxed_in": "r²SCAN+U (U = 2.4 eV on Ni)", "starting_structure": "a guess, made by putting other elements into another crystal's structure, and relaxing or resizing it with learned potentials", "slab": {"atoms": 90, "thickness_A": 16.2, "surface_cell": {"a": 5.1, "b": 11.56, "gamma": 102.7}}}, "ground_state": {"method": "r²SCAN+U", "program": "dft", "energy_above_hull_meV_per_atom": 0, "magnetic_order": "antiferromagnetic"}, "notes_on_the_results": {"notes": ["The slab, or the cell that it's set against, may not have kept the crystal's state of spins and orbitals, since the slab has under a quarter of that cell's gap. So its figures are unreliable, and none is given as a value."], "on_the_method": {"known_error": "None applies, since it gives no value."}}, "run_times": {"this_property": ["The learned potential PET-OMat, first guess at the structure, which DFT may not use (10 atoms): 10 s on 4 vCPUs (AMD EPYC).", "The learned potential PET-OMat, screening and relaxations of candidate slabs, 3 runs (at most 96 atoms): from 49 s (1 face) to 4.4 min (14 faces) on 16 vCPUs, summing to 6.1 min.", "r²SCAN+U relaxation in a fixed cell, 6 runs (spin-polarised, cell with vacuum): from 16 s (30 atoms, 16 k-points, 3 steps) to 3.2 min (90 atoms, 10 k-points, 5 steps) on 16 vCPUs (AMD EPYC), summing to 8.2 min.", "r²SCAN+U single point, 4 runs (spin-polarised): from 21 s (10 atoms, 96 k-points) to 65 s (10 atoms, 360 k-points) on 4 vCPUs (AMD EPYC), summing to 2.5 min.", "r²SCAN+U single point, 8 runs (spin-polarised): from 17 s (30 atoms, 12 k-points, cell with vacuum) to 4.0 min (90 atoms, 18 k-points, cell with vacuum) on 16 vCPUs (AMD EPYC), summing to 11 min.", "r²SCAN+U single point with band energies, 3 runs (spin-polarised, cell with vacuum): from 49 s (50 atoms, 16 k-points, bands at 14 k-points) to 5.0 min (90 atoms, 18 k-points, bands at 22 k-points) on 16 vCPUs (AMD EPYC), summing to 9.2 min.", "r²SCAN+U single point with band energies (10 atoms, 4×4×4 k-mesh, bands at 1 k-point, spin-polarised): 11 s on 4 vCPUs (AMD EPYC).", "HSE06 single point with band energies (10 atoms, 4×4×4 k-mesh, bands at 5 k-points, spin-polarised): 36 s on 16 vCPUs (AMD EPYC).", "HSE06 single point, 3 runs (spin-polarised, cell with vacuum): from 82 s (30 atoms, 9 k-points) to 13 min (60 atoms, 8 k-points) on 16 vCPUs (AMD EPYC), summing to 17 min.", "Together these used 14 vCPU-hours.", "These runs were for 3 cuts of its faces together."]}}